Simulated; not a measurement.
{"formula": "SrGaSn2", "space_group": "C2/c", "property": "electric field gradients and quadrupole couplings", "method": {"name": "r²SCAN", "program": "dft", "known_error": "In our tests on 74 crystals, 83 quadrupole couplings of various elements lay typically 10% from the measured ones, and within 25% four times in five, though small ones can be far off."}, "notes": ["The gradients are for atoms at rest. Vzz is the tensor's principal value of largest size. A coupling is the size of eQVzz/h, for the isotope's tabulated quadrupole moment Q (Stone, IAEA, INDC(NDS)-0833, 2021).", "Spin–orbit coupling is left out, which can move the gradients at and beside Sn. In our tests it moved some heavy elements' by next to nothing, and Bi's in Bi₂Se₃ by over half.", "The remaining notes are on the crystal's structure and ground state.", "r²SCAN puts grey tin, the reference for Sn, about 0.1 eV per atom too far below white tin, the metal (against the real difference in Mehl et al., arXiv:2010.07168). So a metal's formation energy can be about 0.1 eV too high for each Sn atom, as our fit to measured intermetallics also finds, with a wide scatter. That changes its energy above the hull only where elemental Sn is a competing phase."], "caution": "Some of these results are doubtful; see the notes after them.", "values": {"sites": {"Sr": {"Vzz_1e21_V_per_m2": 1.51, "asymmetry": 0.29, "isotope": "87Sr", "quadrupole_coupling_size_MHz": 11.1, "highest_NQR_line_MHz": 1.84}, "Ga": {"Vzz_1e21_V_per_m2": 5.17, "asymmetry": 0.57, "Vzz_axis": "at 56° to its shortest bond (to Sn)", "isotope": "69Ga", "quadrupole_coupling_size_MHz": 21.4, "highest_NQR_line_MHz": 11.3}, "Sn": {"Vzz_1e21_V_per_m2": 8.24, "asymmetry": 0.85}}}, "structure": {"cell": {"a": 6.256, "b": 12.781, "c": 6.288, "beta": 117.06}, "sites": [["Sr", "4e", 0, 0.134, 0.25], ["Ga", "4e", 0, 0.737, 0.25], ["Sn", "8f", 0.1553, 0.3983, 0.1281]], "relaxed_in": "r²SCAN", "starting_structure": "a calculated one from the Alexandria database"}, "ground_state": {"method": "r²SCAN", "program": "dft", "energy_above_hull_meV_per_atom": 80, "magnetic_order": "none"}, "notes_on_the_results": {"notes": ["By Löwdin's projections, Ga's p orbital along the axis of Vzz holds 0.63 electrons, and the two across it 0.78 each on average. These counts move charge from anions to cations, so they compare only between sites with like neighbours, and to about 0.03 electron. In our tests an imbalance of under 0.2 electron followed the gradient poorly.", "At Sr and Sn, a coarser mesh of k-points may change the gradient by up to a quarter, or by 0.04 × 10²¹ V/m² where it is small.", "Where the asymmetry is near 1, Vzz's sign and axis say little."]}, "run_times": {"this_property": ["r²SCAN single point with electric field gradients, 2 runs (8 atoms): 20 s (10×10×10 k-mesh) and 42 s (13×13×13 k-mesh) on 16 vCPUs (AMD EPYC).", "r²SCAN single point (8 atoms, 480 k-points): 17 s on 16 vCPUs (AMD EPYC).", "Together these used 21 vCPU-minutes."]}}